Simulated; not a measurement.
{"formula": "NaRhSi2O6", "space_group": "C2/c", "property": "spin–orbit splittings at the band edges", "method": {"name": "r²SCAN with spin–orbit coupling", "program": "dft", "known_error": "In our tests on 11 semiconductors with no atom heavier than tellurium, r²SCAN's split-off energies were typically 5% under the measured ones (in Carrier and Wei, arXiv:cond-mat/0403409), while its gaps are usually too narrow, and its spin splittings have had only one test against measurement (Sakano et al., arXiv:1205.3005)."}, "notes": ["The bands, and so the gap, were made self-consistent with spin–orbit coupling, with no atom moved.", "The crystal has an inversion, which with time reversal keeps every level twofold, so no band's spins are split.", "Coordinates of k are in the reciprocal axes of the conventional cell.", "The remaining notes are on the crystal's structure and ground state.", "In our tests on compounds of Rh, Ir, Pd, Pt or Au with oxygen or a halogen, the gap in r²SCAN was typically 30 to 50% narrower than HSE06's, which may itself be too wide."], "structure": {"cell": {"a": 9.668, "b": 8.785, "c": 5.313, "beta": 107.99}, "sites": [["Na", "4e", 0, 0.2027, 0.25], ["Rh", "4e", 0, 0.59, 0.25], ["Si", "8f", 0.2046, 0.0906, 0.7612], ["O", "8f", 0.1166, 0.417, 0.1438], ["O", "8f", 0.1398, 0.2565, 0.6814], ["O", "8f", 0.1467, 0.0134, 0.9904]], "relaxed_in": "r²SCAN", "starting_structure": "a calculated one from the Open Quantum Materials Database"}, "values": {"r²SCAN_gap_without_the_coupling_eV": 2.11, "r²SCAN_gap_with_the_coupling_eV": 2.09, "valence_top_at": "near k = (0.08, 0.08, −0.33)", "conduction_bottom_at": "near k = (0.04, 0, −0.42)", "valence_spin_splitting_meV": 0, "valence_spin_splitting_coefficient_α_eV_Å": 0, "conduction_spin_splitting_meV": 0, "conduction_spin_splitting_coefficient_α_eV_Å": 0}, "ground_state": {"method": "r²SCAN", "program": "dft", "energy_above_hull_meV_per_atom": 11, "magnetic_order": "none"}, "notes_on_the_results": {"notes": ["Without the coupling, neither edge is a threefold level that lies clear of the other bands, so no split-off energy is given."]}, "run_times": {"this_property": ["r²SCAN+SOC single point with band energies (20 atoms, 45 k-points, with a search for the band edges over many further k-points): 8 s on 16 vCPUs (AMD EPYC)."]}}